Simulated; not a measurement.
{"formula": "CaCoGa2", "space_group": "R-3m", "property": "electric field gradients and quadrupole couplings", "method": {"name": "r²SCAN", "program": "dft", "known_error": "In our tests on 74 crystals, none a known magnet or with a U, 83 quadrupole couplings lay typically 10% from the measured ones, but small ones can be far off, and in four salts with nearly degenerate d orbitals Fe's Mössbauer splittings were mostly 1.6 to 3 times too large."}, "notes": ["The gradients are for atoms at rest. Vzz is the tensor's principal value of largest size. A coupling is the size of eQVzz/h, for the isotope's tabulated quadrupole moment Q (Stone, IAEA, INDC(NDS)-0833, 2021).", "The gradients are those of the magnetic state, whose order, uneven filling of the orbitals or slight distortion can give a site a gradient or an asymmetry that the structure's symmetry forbids. Where it makes a site's atoms differ, the largest is given. An NQR line leaves out the hyperfine field of that order, which would split it.", "The remaining notes are on the crystal's structure and ground state.", "r²SCAN puts the magnetic metals Cr, Fe and Co too low in energy beside many of their compounds, so one that has been made can seem unstable, most of all where that element is among its competing phases.", "A non-collinear magnetic order, of which none was calculated, may be lower."], "caution": "Some of these results are doubtful; see the notes after them.", "structure": {"cell": {"a": 4.08, "c": 15.737}, "sites": [["Ca", "3a", 0, 0, 0], ["Co", "3b", 0, 0, 0.5], ["Ga", "6c", 0, 0, 0.2031]], "relaxed_in": "r²SCAN", "starting_structure": "a calculated one from the Alexandria database"}, "values": {"sites": {"Ca": {"Vzz_1e21_V_per_m2": -1.09, "asymmetry": 0.02, "isotope": "43Ca", "quadrupole_coupling_size_MHz": 1.08, "highest_NQR_line_MHz": 0.231}, "Co": {"Vzz_1e21_V_per_m2": 4.37, "asymmetry": 0.3, "isotope": "59Co", "quadrupole_coupling_size_MHz": 44.4, "highest_NQR_line_MHz": 9.42}, "Ga": {"Vzz_1e21_V_per_m2": 9.76, "asymmetry": 0.03, "Vzz_axis": "along c", "isotope": "69Ga", "quadrupole_coupling_size_MHz": 40.3, "highest_NQR_line_MHz": 20.2}}}, "ground_state": {"method": "r²SCAN", "program": "dft", "energy_above_hull_meV_per_atom": 145, "magnetic_order": "antiferromagnetic"}, "notes_on_the_results": {"notes": ["By Löwdin's projections, Ga's p orbital along the axis of Vzz holds 0.79 electrons, and the two across it 0.83 each on average. These counts move charge from anions to cations, so they compare only between sites with like neighbours, and to about 0.03 electron. In our tests an imbalance of under 0.2 electron followed the gradient poorly.", "At Ca and Co, a coarser mesh of k-points may change the gradient by up to a quarter, or by 0.04 × 10²¹ V/m² where it is small.", "The remaining notes are on the crystal's structure and ground state.", "Another structure of this formula, one built by analogy with a form of CaNiGa₂, in space group Cmcm, lies 18 meV per atom below the crystal.", "Only some starts reach its moments, and DFT often gives such a metal moments that the real one lacks, so this one's may not be real."]}, "run_times": {"this_property": ["r²SCAN single point with electric field gradients, 2 runs (8 atoms, spin-polarised): 2.0 min (1,200 k-points) and 3.5 min (2,592 k-points) on 16 vCPUs (Intel Xeon).", "r²SCAN single point (8 atoms, 2,000 k-points, spin-polarised): 64 s on 16 vCPUs (AMD EPYC).", "Together these used 1.8 vCPU-hours."]}}